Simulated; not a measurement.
{"fragment": "SiIN(CH3)2", "formula": "SiC2H6NI", "face": "TaSi₂(10-12)", "about": "Part of a network of reactions for the thermal atomic layer deposition of TaSi2 on itself. The slab was cut from the crystal at rev-vdW-DF2's lattice (a = 4.800, c = 6.586 Å), and is 7.6 Å thick, with its lowest 52% of atoms held and Si outermost. In rev-vdW-DF2 it had the lowest surface energy of 24 endings of 6 low-index faces that aren't polar, each in its smallest cell, at chemical potentials midway between those of the film's equilibria with its two neighbouring solids. In rev-vdW-DF2's tests of this slab with Cl, CO and an adatom, a finer k-mesh than the energies' moved an energy of adsorption by up to 0.009 eV (0.6%), a wider cell (where the site was the same) by 0.01 eV (0.7%), and more held layers by 0.06 eV (3.8%), where the percentages are of those energies' mean size.", "method": "Plane-wave PAW DFT. rev-vdW-DF2 made the structures and vibrations, from starts that learned potentials proposed, and r²SCAN+rVV10, optB88-vdW and RPBE are single points on those structures. optB88-vdW is close kin to rev-vdW-DF2, so their agreement shows little, and RPBE has no dispersion, so it binds large fragments too weakly. A star marks what is adsorbed. Each fragment is alone in its cell on a clean face, where a film that grows is crowded and rough. Energies are electronic, with no zero-point energy unless they say so. The slab is Ta27Si60, with its lowest 45 atoms held, in a cell of 1.53 nm² by 25 Å, with a dipole correction. Its k-mesh is 2×2 shifted for structures and 3×3 shifted for energies, which are extrapolated from a Gaussian smearing of 0.2 eV. Each energy had a search for lower electronic states. rev-vdW-DF2's also tested for a magnet, and the other methods have spin only where it found one. Free molecules and solids were relaxed in rev-vdW-DF2 too, in cells and meshes of their own, and each method has one cutoff for them and the slab. Atoms count as bonded within 1.22 times the sum of their covalent radii plus 0.1 Å, and hollows of different stacking aren't told apart. Wavenumbers are with the slab held still, so by the reduced mass the stretch of a bond to one of its atoms is too low, by up to about half where that atom is much the lighter.", "search": "The learned potential PET-MAD relaxed 112 starts, which were made by docking it at random sites. It then tried 96 changes to the lowest. Another learned potential relaxed 144 more starts. DFT relaxed 5 of the proposed structures.", "known_errors": ["Against 9 binding energies of H, O and small molecules on Ru, Rh and Ir, derived from measurements, the mean absolute error was 0.33 eV (29% of the mean size) in rev-vdW-DF2, 0.49 (43%) in r²SCAN+rVV10, 0.33 (29%) in optB88-vdW and 0.29 (25%) in RPBE. In rev-vdW-DF2, all of them were too strong. RPBE's error is mostly that of NH₃ and two alkanes, which it binds too weakly or not at all. In rev-vdW-DF2, 7 differences between them of over 0.2 eV (0.61 on average) were 25% off, and 100% had the right sign. So rev-vdW-DF2 missed our pass mark (0.2 eV and 25%, with differences under 50% off and 85% right in sign). Trends between faces are barely tested. No measured case had a halogen, a precursor or a large ligand, or was on Mo or a compound.", "A random 75 early fragments were searched again, about three times as hard and from another seed. In rev-vdW-DF2 that found a state over 0.1 eV lower (3% of a mean formation energy) in 6 of them, by at most 0.8 eV. The larger ones among them had had about 50 to 65 starts on PET-MAD, where later ones have 112."], "first_starts_that_became_something_else_on_PET-MAD": {"SiN(CH3)2* + I*": 24, "N(CH3)2* + I* + Si*": 1}, "formation_energy_eV": {"reaction": "2 CH4(g) + NH3(g) + SiH4(g) + HI(g) → SiIN(CH3)2* + 5 H2(g)", "rev-vdW-DF2": -0.87, "r²SCAN+rVV10": -0.69, "optB88-vdW": -0.78, "RPBE": 0.99, "range": "1.86 eV, 223% of their mean size (0.18 eV without RPBE)", "signs": "differ, but only by RPBE's"}, "in_rev-vdW-DF2": {"bonded": "N to 1 Si; Si to 1 Si and 2 Ta", "bonds_to_the_slab_Å": {"N5–Si(s)": [1.95], "Si10–Si(s)": [2.49], "Si10–Ta(s)": [2.61, 2.62]}, "own_bonds_Å": {"C1–N5": 1.48, "N5–C6": 1.48, "N5–Si10": 1.93, "Si10–I11": 2.55}, "bader_charge_e": -0.68, "bader_charges_e": {"C1": 0.28, "N5": -1.49, "C6": 0.28, "Si10": 0.56, "I11": -0.46}, "work_function_eV": {"clean": 4.94, "with_it": 4.56}, "d_band_centre_of_the_bonded_atoms_when_clean_eV": 0.59, "largest_move_of_a_slab_atom_Å": 0.13, "poses_and_their_eV_above_it_on_the_structures_mesh": [["N to 1 Si; Si to 1 Si and 2 Ta", 0.0], ["N to 1 Si; Si to 1 Si and 2 Ta", 0.15], ["N to 1 Si; Si to 2 Si and 1 Ta", 0.29], ["N to 1 Si; Si to 2 Si and 2 Ta", 0.31], ["N to 1 Ta; Si to 2 Si and 1 Ta", 0.49]], "structure_Å": "C1 0.00 0.00 2.25; H2 -0.73 0.58 1.67; H3 -0.39 -1.02 2.41; H4 0.16 0.49 3.22; N5 1.29 -0.08 1.51; C6 2.27 -0.77 2.37; H7 3.24 -0.84 1.86; H8 2.39 -0.20 3.31; H9 1.92 -1.79 2.60; Si10 1.93 1.51 0.63; I11 2.13 3.06 2.65; Si(s) 1.16 -0.64 -0.34; Ta(s) 0.47 1.74 -1.53; Ta(s) 3.54 0.55 -1.20"}, "run_times": ["a search for a fragment's poses with the learned potential PET-MAD (98 atoms): 689 s on 16 vCPUs (AMD EPYC).", "relaxations with a learned potential, and not DFT (98 atoms): 41 s on one shared H100.", "rev-vdW-DF2 relaxation of a slab, 6 runs (87 to 98 atoms): 36 to 419 s each on 16 vCPUs (AMD EPYC, Intel Xeon).", "rev-vdW-DF2 single point on a slab, with a search for lower electronic states, 3 runs (87 to 98 atoms): 24 to 483 s each on 16 vCPUs (AMD EPYC, Intel Xeon).", "r²SCAN+rVV10 single point on a slab, with a search for lower electronic states, 2 runs (87 to 98 atoms): 135 to 975 s each on 16 vCPUs (AMD EPYC, Intel Xeon).", "optB88-vdW single point on a slab, with a search for lower electronic states, 2 runs (87 to 98 atoms): 43 to 110 s each on 16 vCPUs (AMD EPYC, Intel Xeon).", "RPBE single point on a slab, with a search for lower electronic states, 2 runs (87 to 98 atoms): 48 to 83 s each on 16 vCPUs (AMD EPYC).", "rev-vdW-DF2 force constants of an adsorbate by finite differences in the DFT code, 2 runs (98 atoms): 473 to 1,232 s each on 16 vCPUs (AMD EPYC, Intel Xeon)."]}